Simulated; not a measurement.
{"formula": "ZrTi7N8", "space_group": "Fm-3m", "property": "barrier to an atom's migration", "of": {"atom": "N", "mechanism": "vacancy", "path": "the easiest"}, "method": {"name": "r²SCAN in a supercell, on paths from nudged elastic bands in the learned potential PET-MAD", "program": "The DFT code, with UPET 0.3.1 and ASE 3.30 for the paths"}, "notes": ["The barrier is the least energy, above the lowest form of one isolated vacancy, at which the hops that were found join into an endless path. The energy to make the vacancy, its binding to other defects, and zero-point motion are left out.", "The supercell has 64 atoms and repeats every 8.6 Å, with the crystal's lattice held. The vacancy is neutral, since the crystal is a metal.", "The potential's own values and the size corrections come from structures that the learned potential PET-MAD relaxed and DFT didn't. The potential was trained on r²SCAN.", "Each energy has its own size correction, for the strain between the defect and its periodic copies, which the potential finds in a cell of 256 atoms.", "An element's sites are numbered in the order in which the structure lists them.", "Fixed settings of the search for hops, unless a run says otherwise: BFGS relaxes the defect's forms to 0.015 eV/Å or for 150 steps, whichever comes first. A band starts with 5 to 9 images between its ends, and has springs of 1 eV/Å² and the improved tangent. FIRE moves it to 0.3 eV/Å or for 25 steps, and then, with its top image climbing and looser limits for the others, to 0.04 eV/Å or for 80 steps. A band that passes a resting place is split there. A top image that hasn't settled is then moved on its own, by BFGS. A hop is given up if its ends relax to other places, if over 0.12 eV/Å is left on its top image, or if an atom jumps over 2.2 Å between images. In a larger cell BFGS relaxes each form and saddle to 0.01 eV/Å or for 110 steps, with a saddle kept from moving along its band. Any band still running 120 minutes into the search is stopped, and so is any relaxation at 180 minutes.", "Fixed settings of DFT's correction of a hop: it takes up to 10 quasi-Newton steps, which start from the potential's force constants and move no atom over 0.2 Å. They end once the next is predicted to change the energy by under 0.02 eV, or 0.06 after the last that is allowed, and that change is added. A saddle whose first forces reach 0.15 eV/Å (rms) is also tested by a step off it, if any step is left."], "caution": "Some of these results are doubtful; see the notes after them.", "values": {"barrier_eV": 3.09, "path_crosses_the_crystal": "in all three directions", "hops_calculated_in_DFT": [{"between": "N1 and N2", "length_Å": 3.03, "direction": "along ⟨110⟩", "saddle_above_the_lowest_form_eV": 3.09}], "energy_above_the_lowest_form_eV": {"N1": 0.0, "N2": 0.17}, "neighbours_of_the_moving_atom": {"at_the_limiting_saddle": "2 Ti at 1.82 Å and 1 Zr at 2.42 Å", "nearest_other_atom_there": "Ti at 2.51 Å", "nearest_Ti_there_had_they_not_moved": "1.52 Å", "nearest_Ti_when_it_is_on_its_lattice_site": "5 at 2.09 to 2.14 Å"}, "size_correction_in_the_barrier_eV": -0.17, "by_the_learned_potential_alone": {"barrier_eV": 3.02, "energies_along_the_limiting_hop_without_size_correction_eV": [0.0, 1.08, 2.65, 3.19, 2.79, 1.25, 0.02], "limiting_hop_bows_by_Å": 0.0}}, "structure": {"cell": {"a": 8.569}, "sites": [["Zr", "4a", 0, 0, 0], ["Ti", "4b", 0.5, 0.5, 0.5], ["Ti", "24d", 0, 0.25, 0.25], ["N", "8c", 0.25, 0.25, 0.25], ["N", "24e", 0.2561, 0, 0]], "relaxed_in": "r²SCAN", "starting_structure": "an ordered model of a disordered alloy, made by putting other elements into a structure from the Materials Project or the Crystallography Open Database and relaxing it with the learned potential PET-OMat"}, "ground_state": {"method": "r²SCAN", "program": "dft", "energy_above_hull_meV_per_atom": 33, "magnetic_order": "none"}, "notes_on_the_results": {"notes": ["As the potential relaxes it, without DFT, the vacancy is lowest at N1. It is 0.02 eV higher at N2.", "On the potential's vacancy and saddle, r²SCAN found forces of 0.15 eV/Å (rms). Relaxing them in r²SCAN moved atoms by up to 0.06 Å. That took 2 steps for the vacancy and 1 step for the saddle.", "The potential's own barrier is rough, as any over 3 eV is, since a potential learns few cells that are so squeezed.", "In the supercell the potential has 3.19 eV for the saddle that limits its own easiest path, and on the same structures, with no atom moved, a second potential, PET-OMat, has 3.02 eV.", "The search follows a limited number of forms and hops, and can miss a lower path. Of 7 candidate hops, 2 were followed to a saddle."]}, "run_times": {"this_property": ["The learned potential PET-MAD, relaxations and nudged elastic bands for a vacancy's hops (63 atoms, at least 2 paths, minima and saddles relaxed again with 255 atoms): 2.6 min on 16 vCPUs (Intel Xeon).", "The learned potential PET-MAD, finite-difference Hessian to precondition DFT's steps, 3 runs (63 atoms): 64 to 82 s each on 4 vCPUs (AMD EPYC), summing to 3.5 min.", "r²SCAN single point, 8 runs (63 atoms, 5×5×5 k-mesh): 20 s to 2.2 min each on 16 vCPUs (AMD EPYC), summing to 7.4 min.", "Together these used 2.9 vCPU-hours."]}}